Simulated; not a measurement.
{"formula": "Ta2Cu", "space_group": "I4/mcm", "property": "optical response and colour of a metal", "method": {"name": "r²SCAN", "program": "dft", "known_error": "In our tests on 21 metals, its reflectance near 633 nm missed the measured one by 4 percentage points in the median, but by 19 to 28 in copper, TiN and AuAl₂, and in an earlier test by 38 in VN."}, "notes": ["The spectrum is that of independent particles, without local fields or spin–orbit coupling. The free electrons' damping isn't calculated, but taken as 0.1 eV. The transitions between bands are smeared by 0.1 eV, and their lifetimes, which would smooth peaks and dips, are left out.", "A reflectance is a flat surface's at normal incidence, and the colour is that of its mirror reflection in daylight. They and ε are means over polarisations. The film is free-standing and has that mean ε, and the sunlight is AM1.5G. The sphere is far smaller than the wavelength, and a value for a range is a mean over photon energy. The dip is the lowest clear local minimum from 390 to 750 nm, and its place is only rough.", "r²SCAN puts the filled d bands of Cu too high, so any transitions from them begin too low, in a true metal by some tenths of an eV.", "The lowest plasmon is taken as the first energy at which ε₁ rises through zero with an ε₂ under 2, or under 5 if that zero is sharp. The strongest peak of energy loss can lie far higher. Over 8 eV ε₁ often grazes zero, so the plasmon can be many eV wide, and another zero could have counted. Its energy hasn't been tested against measurement."], "structure": {"cell": {"a": 6.295, "c": 4.8}, "sites": [["Ta", "8h", 0.1557, 0.6557, 0], ["Cu", "4a", 0, 0, 0.25]], "relaxed_in": "r²SCAN", "starting_structure": "a calculated one from the Alexandria database"}, "values": {"unscreened_plasma_energy_of_free_electrons_eV": 3.63, "least_unscreened_plasma_energy_over_polarisations_eV": 3.52, "polarisation_of_plasmon_and_onset": "none, as they are those of the mean ε", "lowest_plasmon_eV": 19.89, "interband_onset_eV": null, "reflectance_percent": {"450 nm": 52, "550 nm": 58, "633 nm": 61, "650 nm": 60}, "permittivity_at_633_nm": {"ε1": -2.9, "ε2": 27}, "dip_in_reflectance": {"wavelength_nm": 420, "reflectance_percent": 50}, "interband_ε2": {"0.5 eV": 95, "0.75 eV": 71, "1 eV": 48, "1.25 eV": 37, "1.5 eV": 27, "2 eV": 26, "3 eV": 17, "5 eV": 12}, "plasmonic_quality_−ε1/ε2_at_633_nm": 0.11, "colour_CIELAB": {"L*": 81, "a*": 2, "b*": 6, "C*": 7}, "sunlight_absorbed_by_an_opaque_piece_percent": 39, "daylight_through_a_10_nm_film_percent": 21, "width_of_hyperbolic_range_eV": 0.0, "absorption_of_a_small_sphere_in_water_um2_per_um3": {"400 to 700 nm": 14, "700 to 1350 nm": 4.3}, "mean_interband_ε2_from_800_to_2500_nm": 52}, "ground_state": {"method": "r²SCAN", "program": "dft", "energy_above_hull_meV_per_atom": 35, "magnetic_order": "none"}, "notes_on_the_results": {"notes": ["The free electrons' plasma energy is 3.63 eV (3.5 across c and 3.8 along c). The mean ε₁ first rises through zero at 1.67 eV, but with an ε₂ of 26 that is too damped to count as a plasmon. The lowest zero that is sharp, or has little loss, is the plasmon at 19.89 eV.", "Up to 8 eV, the mean ε₂ of the transitions between bands has a local peak of 13 at 4.5 eV. It is already over 1 at 0.3 eV, the lowest energy that is looked at, so no onset is given. A clear window, in which it stays under 1 just above the plasmon, is looked for only where the plasmon lies under 5 eV.", "At 633 nm, by axis, ε is 2.1 + 28i across c and −13 + 26i along c. Depending on the polarisation, it reflects 58% across c and 68% along c, a contrast of 10 points.", "The absorption of a small sphere of it in water has no strong, clear peak between 0.5 and 5 eV, but rises to 41 μm² per μm³ by 5 eV. The sphere's plasmon needs ε₁ near −3.5 and a small ε₂.", "From 1.53 eV to 2.04 eV, ε₁ is negative for one polarisation and positive for another, and that is the widest of several such stretches. But to count as hyperbolic it has to be larger in size than ε₂ in both, and no such range is 0.05 eV wide. Within that stretch it comes nearest at 1.76 eV, where ε is 4.6 + 26i across c and −6.0 + 30i along c."]}, "run_times": {"this_property": ["r²SCAN single point with independent-particle optics (6 atoms, 9×9×9 k-mesh, 50 empty bands, k·p interpolation between the k-points): 4.5 min on 4 vCPUs (Intel Xeon 6975P-C)."]}}